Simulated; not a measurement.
{"formula": "KBiNiBr6", "space_group": "P312", "property": "refractive index and optical absorption", "method": {"name": "r²SCAN+U+rVV10 by independent particles, moved to HSE06's gap, without excitons, local fields, phonons or spin–orbit coupling", "program": "dft", "known_error": "We have no test on magnets, and in our tests on 54 other crystals with direct gaps over 1.2 eV, it missed the refractive index measured below the gap by 3% on average."}, "notes": ["In a magnet one shift for all transitions is crude, and those within an ion's own shell, which colour many such crystals, are missing. If p, d or f levels of Bi form a band edge, spin–orbit coupling mixes them, which can brighten a weak or forbidden transition, though not one that parity forbids.", "Spin–orbit coupling, which is left out, narrows the band gap by an estimated 0.18 eV, and may move the onsets by as much.", "The onsets share the error of HSE06's gap. In our tests on 44 magnetic insulators of 3d metals, HSE06 missed the measured gap, mostly an edge of absorption, by 0.7 eV on average, and was usually too wide.", "The remaining notes are on the crystal's structure and ground state.", "In our tests on five chlorides and bromides, the gap in r²SCAN with a U was up to 1.5 eV too narrow.", "With spin–orbit coupling a gap in r²SCAN+U+rVV10 is usually too narrow, so it needn't be nearer the real one than the gap without.", "r²SCAN+U+rVV10 can choose the wrong magnetic order, or give one to a crystal that really has none."], "caution": "Some of these results are doubtful; see the notes after them.", "structure": {"cell": {"a": 7.042, "c": 6.897}, "sites": [["K", "1a", 0, 0, 0], ["Bi", "1d", "1/3", "2/3", 0.5], ["Ni", "1f", "2/3", "1/3", 0.5], ["Br", "6l", 0.3822, 0.0311, 0.7234]], "relaxed_in": "r²SCAN+U+rVV10 (U = 2.4 eV on Ni)", "starting_structure": "a calculated one from the Alexandria database"}, "values": {"refractive_index_at_long_wavelengths": 2.0, "electronic_permittivity": 4.01, "refractive_index_at_589_nm": 2.08, "refractive_index_at_589_nm_by_polarisation": {"across c": 2.11, "along c": 2.02}, "birefringence_at_long_wavelengths": 0.079, "birefringence_at_589_nm": 0.094, "abbe_number": 17, "onset_of_direct_absorption_at_1_per_μm_eV": 3.85, "onset_above_band_gap_eV": 0.38, "onset_of_direct_absorption_at_10_per_μm_eV": 4.62, "direct_absorption_at_589_nm_per_μm": 0, "efficiency_of_an_ideal_solar_cell_0.5_μm_thick_by_direct_absorption_percent": 0.5}, "ground_state": {"method": "r²SCAN+U+rVV10", "program": "dft", "energy_above_hull_meV_per_atom": 45, "magnetic_order": "antiferromagnetic", "kind_of_order_is_decided_in_this_method": false}, "notes_on_the_results": {"notes": ["Every transition is moved up by 0.79 eV, which makes the least direct gap 3.49 eV, as in HSE06. The band gap in HSE06 is 3.47 eV, and without phonons nothing is absorbed between the two.", "The transition across r²SCAN+U+rVV10's least direct gap is forbidden or nearly so: its Kane energy 2|p|²/m is under 0.01 eV. The first transition at that point whose mean Kane energy is 1 eV or more lies 1.19 eV higher.", "Direct absorption that is under 1 per μm, but can still matter in a thick piece, begins at the least direct gap of 3.49 eV.", "The polarisations' onsets lie close together: their spread, from where one reaches 1 per μm to where all do, is 0.03 eV.", "Up to 10 eV, the mean ε₂, smoothed by 0.1 eV, has peaks of 0.75 at 4.1 eV, 8.9 at 5.2 eV and 6.9 at 5.8 eV.", "The order of its spins splits polarisations that the given structure makes alike, so the spread of the onsets is unsure, and the birefringence may owe something to that order.", "The remaining notes are on the crystal's structure and ground state.", "The magnetic order is undecided, since the lowest states are too close to rank with confidence."]}, "run_times": {"this_property": ["HSE06 single point with band energies (18 atoms, 18 k-points, bands at 10 k-points, spin-polarised): 2.8 min on 32 vCPUs (Intel Xeon).", "r²SCAN+U+rVV10 single point with independent-particle optics (18 atoms, 96 k-points, 196 bands, k·p interpolation between the k-points, spin-polarised): 4.0 min on 16 vCPUs (Intel Xeon).", "r²SCAN+U+rVV10 single point with independent-particle optics (18 atoms, 96 k-points, 1 k-point for the optics, 52 empty bands, spin-polarised): 2.0 min on 16 vCPUs (Intel Xeon).", "Together these used 3.0 vCPU-hours."]}}